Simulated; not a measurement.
{"formula": "LiAc3Ru2O9", "space_group": "P-3m1", "property": "band gap", "method": {"name": "HSE06, without phonons or spin–orbit coupling", "program": "dft", "known_error": "In our one test on a magnet of a 4d or 5d metal HSE06's gap was about 2 eV wider than the measured one, and in 44 magnetic insulators of 3d metals it missed by 0.7 eV on average."}, "notes": ["The least direct gap is taken within one spin.", "HSE06 with spin–orbit coupling isn't set up here for magnets.", "Spin–orbit coupling, which is left out, may change this gap.", "The remaining notes are on the crystal's structure and ground state.", "Without a U, r²SCAN can turn an insulating oxide or halide with moments into a metal.", "The magnetic orders were compared without spin–orbit coupling, which is strong on Ru, and can change which is lowest.", "r²SCAN can give a metal moments that are too large, or that the real one lacks, and can choose the wrong order."], "caution": "Some of these results are doubtful; see the notes after them.", "values": {"band_gap_eV": 0.56, "gap_type": "indirect", "valence_top_at": "L", "conduction_bottom_at": "Γ", "least_direct_gap_eV": 1.04, "least_direct_gap_at": "L", "band_gap_with_spin_orbit_eV": null}, "structure": {"cell": {"a": 5.621, "c": 6.907}, "sites": [["Li", "1a", 0, 0, 0], ["Ac", "1b", 0, 0, 0.5], ["Ac", "2d", "1/3", "2/3", 0.1495], ["Ru", "2d", "1/3", "2/3", 0.6669], ["O", "3f", 0.5, 0, 0.5], ["O", "6i", 0.1705, 0.8295, 0.8299]], "relaxed_in": "r²SCAN", "starting_structure": "a calculated one from the Alexandria database"}, "ground_state": {"method": "r²SCAN", "program": "dft", "energy_above_hull_meV_per_atom": 16, "band_gap_eV": 0.0, "band_gap_with_spin_orbit_eV": 0.0, "magnetic_order": "ferromagnetic", "kind_of_order_is_decided_in_this_method": false}, "notes_on_the_results": {"notes": ["Both edges belong to the minority spin.", "HSE06's state is the lower of two that were found with the d or f orbitals filled differently, by 15 meV per atom.", "Its orbitals have less symmetry than the structure, which wasn't relaxed in that state. A distortion would probably widen the gap, and an edge may lie at only some of the k-points that the structure makes equivalent.", "HSE06 can hold up moments and open a false gap in a compound of a 4d or 5d metal that is really a metal, as many ruthenates and molybdates are.", "The structure was relaxed as a metal's, since r²SCAN leaves it no gap.", "The remaining notes are on the crystal's structure and ground state.", "The magnetic order is undecided, since the lowest states are too close to rank with confidence.", "The Ru ions lie on a symmetry axis and, by a rough count from the net moment, may have their d level partly filled, and no run started from a Jahn–Teller distortion that alternates from ion to ion. So r²SCAN could have missed a gap that needs such a distortion, or an order of the orbitals or charges."]}, "run_times": {"this_property": ["HSE06 single point with band energies, 2 runs (15 atoms, 100 k-points, bands at 9 k-points, spin-polarised): 2.6 to 4.4 min each on 32 vCPUs (Intel Xeon).", "PBEsol+U single point, 11 runs (15 atoms, 18 k-points, spin-polarised): 14 to 82 s each on 4 vCPUs (Intel Xeon), summing to 9.9 min.", "PBEsol+U search for the lowest filling of the orbitals (15 atoms, 18 k-points, spin-polarised, light settings): 7.5 min on 4 vCPUs (Intel Xeon).", "HSE06 single point with band energies (15 atoms, 100 k-points, bands at 6 k-points, spin-polarised): 25 min on 32 vCPUs (Intel Xeon).", "Together these used 18 vCPU-hours."]}}